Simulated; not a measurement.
{"formula": "Y2Cu2Zn", "space_group": "P4/mbm", "property": "relaxed structure and formation energy", "method": {"name": "r²SCAN", "program": "dft", "known_error": "On alloys and other crystals with few anions or none in our tests, it missed measured formation enthalpies by 0.05 eV per atom and volumes by 1.5% on average. Its competing phases and elements may have used any of our builds. Put on one zero, their energies agreed within 0.13 meV per atom in nine of ten, but about one magnetic run in fifty ended in another state."}, "notes": ["A learned potential took the relaxation's first steps, and DFT finished it. No distortion of lower symmetry was looked for, except any that an order of spins or orbitals brings, so the crystal may be unstable against one.", "The hull is built from a list of measured and predicted phases of these elements, in the same method. Most of those were relaxed by a learned potential and then loosely by DFT, which in a few left the potential's cell as it was.", "In our tests the cohesive energies of 22 transition metals missed by 0.4 eV per atom on average, and a compound carries its elements' errors in proportion.", "The states at the Fermi level are averaged over about 0.1 eV.", "The formation energy is relative to hcp Y (ferromagnetic in r²SCAN, unlike the real metal; the moments lower that metal by about 40 meV per Y atom), fcc Cu and hcp Zn."], "structure": {"cell": {"a": 7.279, "c": 3.772}, "sites": [["Y", "4g", 0.1802, 0.6802, 0], ["Cu", "4h", 0.3807, 0.8807, 0.5], ["Zn", "2b", 0, 0, 0.5]], "relaxed_in": "r²SCAN", "before_relaxation": {"source": "a calculated one from the Alexandria database", "space_group": "P4/mbm", "cell": {"a": 7.319, "c": 3.808}, "sites": [["Y", "4g", 0.1779, 0.6779, 0], ["Cu", "4h", 0.379, 0.879, 0.5], ["Zn", "2b", 0, 0, 0.5]]}}, "values": {"formation_energy_eV_per_atom": -0.255, "energy_above_hull_meV_per_atom": 51, "cohesive_energy_eV_per_atom": 3.76, "band_gap_eV": 0.0, "states_at_fermi_level_per_eV_per_atom": 0.86, "unenhanced_sommerfeld_coefficient_mJ_per_K2_per_mol_of_atoms": 2.03, "density_g_per_cm3": 6.15, "volume_Å3_per_atom": 19.99, "magnetic_order": "none", "list_of_orders": [{"order": "parallel spins", "energy_meV_per_magnetic_atom": -1.5}, {"order": "no moments", "energy_meV_per_magnetic_atom": 0}], "dimensions_of_bonding": 3, "is_polar": false, "nearest_neighbours_Å": {"Cu–Cu": 2.46, "Y–Cu": 2.8, "Cu–Zn": 2.9}, "neighbours": {"Y": "6 Cu (2 at 2.80 and 4 at 2.92 Å) and 4 Zn at 3.27 Å", "Cu": "1 Cu at 2.46 Å, 6 Y (2 at 2.80 and 4 at 2.92 Å) and 2 Zn at 2.90 Å", "Zn": "4 Cu at 2.90 Å and 8 Y at 3.27 Å [distorted cuboctahedron]"}, "shortest_distances_of_other_pairs_Å": {"Y–Y": 3.71, "Zn–Zn": 3.77}, "lowest_mixture_of_other_formulas": [{"formula": "YCu", "space_group": "Pnma", "share_of_atoms": 0.4, "formation_energy_eV_per_atom": -0.242, "structure_is_from": "the Materials Project"}, {"formula": "YCu2", "space_group": "Imma", "share_of_atoms": 0.3, "formation_energy_eV_per_atom": -0.244, "structure_is_from": "the Materials Project"}, {"formula": "YZn2", "space_group": "Imma", "share_of_atoms": 0.3, "formation_energy_eV_per_atom": -0.453, "structure_is_by_analogy": true}], "energy_above_that_mixture_meV_per_atom": 51}, "notes_on_the_results": {"notes": ["Another structure of this formula, one from Alexandria in space group Immm, lies 28 meV per atom below the crystal. That structure has a formation energy of −0.283 eV per atom and 19.6 Å³ per atom, and is listed with 5 atoms in its primitive cell. On its own mesh of k-points, that structure's gap is zero in r²SCAN.", "The relaxed crystal is itself among the listed phases, one built by analogy with a form of Y₂MgCu₂.", "This is the lowest state found from seven collinear starts. The list's distances and energies, per Y, are from rougher runs with fewer k-points, on the structure relaxed from parallel spins. With the two compared states relaxed and with the full k-points, none of them keeps its moments."]}, "run_times": {"relaxation_and_ground_state": ["The learned potential PET-MAD, first guess at the structure, which DFT may not use (10 atoms): 11 s on 4 vCPUs (AMD EPYC).", "r²SCAN single point, 11 runs (10 atoms): from 10 s (192 k-points, light settings) to 49 s (160 k-points, spin-polarised, light settings) on 4 vCPUs (AMD EPYC), summing to 4.0 min.", "r²SCAN single point, 8 runs (spin-polarised): from 10 s (20 atoms, 96 k-points, light settings) to 24 s (10 atoms, 448 k-points) on 16 vCPUs, summing to 2.0 min.", "r²SCAN relaxation (10 atoms, 180 k-points, 5 steps): 20 s on 4 vCPUs (AMD EPYC).", "r²SCAN relaxation (10 atoms, 448 k-points, 4 steps): 10 s on 16 vCPUs (AMD EPYC).", "r²SCAN single point with band energies (10 atoms, 216 k-points, bands at 138 k-points): 10 s on 16 vCPUs (AMD EPYC).", "Together these used 55 vCPU-minutes."]}}